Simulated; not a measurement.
{"material": "amorphous SiO₂/largely crystalline HfO₂ with an oxide layer of 50% Dy and 50% W", "family": "dipole layers between amorphous silica and largely crystalline hafnia", "design": {"dopant": "Dy", "codopant": "W", "share": 50}, "added_cations_1e14_per_cm2": {"Dy": 3.63, "W": 3.63}, "method": "Learned potentials made this structure. NEP89 quenched the two films, and PET-MAD relaxed them, and then, with every mass set to 25 u, melted the middle of the stack at 5000 K, held it at 3200 K for 4.5 ps, cooled it to 1400 K in 9 ps and then to 100 K, and relaxed it. r²SCAN in our DFT code at 500 eV (PAW, Γ point, dipole correction) then relaxed it for up to 12 steps, towards 0.12 eV/Å. Atoms tagged 0 stayed where the potentials put them, and those tagged 2 moved as one body. The undoped stacks' and crystalline oxides' values were calculated beforehand in our DFT code, with the same PAW files. A threshold shift is the vacuum step of a blank, which is the same stack with a layer of HfO₂, less this stack's. The learned potential is poor for open 4f shells, so it melted Y in place of Dy, and only the DFT relaxation tells the two apart. There Dy is trivalent, with its 4f electrons held in the core, so their levels are left out of the gap.", "check_against_measurements": "This method missed its check: for six elements, differences between mean shifts were 0.32 V off, where 0.25 was allowed and predicting no change gives 0.44. That supports a large change's direction, and not its size. The other quantities are unchecked. Measured with Dy alone, in other stacks: about −0.25 V from a 1 nm cap, of which an unknown share reached the interface (Van Elshocht et al., Journal of Vacuum Science and Technology B 27, 209, 2009). No measured shift was compared for W.", "limits": "There is no silicon channel, gate metal or fixed charge, and the layer was put at the interface by hand. The potentials have no explicit long-range electrostatics. PET-MAD's energies favour large dipoles more than r²SCAN's do, so it probably exaggerates differences between layers. The slab's free faces can set its gap. The melt's height is fixed by an assumed volume for each oxide, which the added thickness mostly repeats.", "note": "This is one small glass. Its step scatters from glass to glass by 0.6 to 1.2 V, depending on the layer, so only the mean of many is a prediction. A state's shares are as our DFT code divides it among the atoms, and another division would give other shares.", "caution": "Some of these results are doubtful; see the notes after them.", "zero_of_the_shifts": "The blank only adds HfO₂ to HfO₂, which should shift nothing, yet its vacuum step lies 0.26 ± 0.05 V from that of the stack with no layer, for an unknown cause. So the zero of these shifts is unsure by about that much, and those from the blank were mostly more negative than the measured ones.", "threshold_shift_of_all_cells_V": {"mean": -0.297, "standard_error": 0.073, "cells": 128, "mean_from_the_stack_with_no_layer": -0.032}, "r2SCAN": {"vacuum_step_hafnia_less_silica_eV": -1.636, "slab_gap_eV": 3.226, "highest_filled_state_shares": {"O": 0.96, "Si": 0.03, "Hf": 0.01, "Dy": 0.0, "W": 0.0}, "lowest_empty_state_shares": {"O": 0.38, "Si": 0.0, "Hf": 0.08, "Dy": 0.0, "W": 0.55}, "threshold_shift_V": 0.266, "largest_force_left_eV_per_angstrom": 0.27, "dopants": {"Dy": {"effective_coordination_number": 5.73, "oxygen_bond_angstrom": 2.274, "share_of_its_oxygens_on_Si": 0.29, "share_of_its_oxygens_on_Hf": 0.57}, "W": {"effective_coordination_number": 4.72, "oxygen_bond_angstrom": 1.848, "share_of_its_oxygens_on_Si": 0.25, "share_of_its_oxygens_on_Hf": 0.5}}, "Si_O_Si_bridges": 43, "oxygens_on_one_Si": 10, "O_O_bonds": 0}, "structure_from_the_learned_potentials": {"cell_angstrom": [10.5, 10.5, 30.0], "elements": "O O Si O O O O Si Si O O Si O O O Si O O Si Si Si O O Si O O O Si O O Si Si O O O O O Si Si O O O Si Si O O Si O O Si O O O O O O O O O Si O Si Si O O O O Si Si O O Si Hf O O O Hf Hf O O O Hf O Hf O Hf Hf O O Hf Hf O O O O Hf O O O O Hf Hf O Hf Hf O O O O O O O O O Hf Hf Hf Hf O O O O O Hf O O Hf O O O O Hf O O O Hf Hf O O O Hf O O O Dy O W O O O O O W O O W W O Dy O O O O O Dy Dy O O O O", "tags": "10001011101011000110110111110011001110110101000100010101111001010000100011221212111121222222212221121212211211221112122212211111111212221122122111111111111111111111111111", "positions_angstrom": [[8.854, 4.836, 11.849], [0.514, 7.755, 8.216], [7.578, 5.099, 6.254], [5.448, 2.96, 7.608], [0.277, 0.752, 11.379], [6.96, 9.418, 6.037], [6.231, 8.452, 11.399], [8.295, 3.327, 11.972], [3.029, 9.534, 10.208], [1.35, 4.02, 5.67], [2.225, 1.378, 13.455], [0.034, 3.964, 6.654], [2.775, 0.187, 11.301], [3.77, 2.924, 15.032], [3.249, 5.728, 5.9], [6.077, 6.374, 8.508], [7.47, 6.648, 5.68], [9.8, 6.266, 9.884], [9.383, 0.839, 10.513], [3.808, 7.034, 6.664], [5.34, 2.82, 11.244], [6.684, 3.472, 11.816], [5.039, 7.69, 5.836], [8.681, 1.803, 14.72], [2.644, 5.951, 12.387], [8.776, 2.318, 10.795], [5.727, 1.358, 10.665], [5.688, 6.907, 11.29], [6.71, 7.757, 7.941], [0.316, 5.029, 7.846], [5.201, 0.578, 9.336], [3.757, 1.828, 13.826], [4.504, 6.445, 8.038], [2.979, 3.756, 7.741], [8.818, 2.706, 13.364], [4.606, 9.645, 9.771], [0.136, 7.515, 15.01], [4.164, 3.02, 8.565], [9.434, 6.279, 11.446], [8.542, 7.555, 11.851], [4.05, 3.232, 5.417], [1.903, 5.958, 9.73], [5.555, 2.891, 6.002], [1.534, 0.298, 12.357], [9.461, 0.794, 8.848], [3.743, 1.508, 8.974], [9.966, 0.881, 7.319], [8.396, 10.14, 11.111], [0.534, 10.145, 7.006], [2.902, 4.169, 6.15], [2.411, 9.718, 8.746], [6.494, 6.19, 10.058], [6.595, 4.036, 5.49], [4.338, 2.77, 12.565], [0.008, 2.388, 7.042], [7.383, 9.291, 13.512], [7.195, 1.141, 14.613], [4.239, 6.89, 10.591], [2.261, 8.269, 10.888], [0.559, 6.25, 8.857], [9.084, 4.483, 6.089], [7.687, 8.912, 11.914], [1.488, 8.949, 7.66], [4.622, 3.668, 10.025], [8.576, 0.774, 6.509], [6.12, 1.372, 5.827], [6.996, 5.216, 7.79], [7.029, 0.372, 6.763], [2.699, 6.702, 10.936], [2.605, 8.134, 6.774], [6.599, 0.377, 8.388], [6.583, 7.89, 6.317], [1.656, 9.244, 18.614], [2.945, 9.14, 20.935], [6.446, 5.686, 24.574], [1.527, 0.438, 22.768], [4.386, 4.068, 20.529], [2.638, 9.184, 23.05], [9.84, 0.754, 14.99], [9.304, 3.936, 22.57], [0.193, 2.043, 20.654], [4.206, 3.566, 16.968], [8.248, 0.615, 18.915], [1.774, 5.573, 19.173], [4.003, 2.188, 24.539], [9.795, 6.999, 16.894], [0.051, 0.434, 24.156], [4.057, 0.438, 22.574], [9.252, 2.187, 24.53], [2.641, 2.187, 23.059], [7.888, 5.685, 23.047], [9.25, 5.69, 24.526], [6.447, 9.18, 24.575], [2.811, 2.354, 20.692], [1.194, 2.186, 24.583], [5.302, 0.432, 24.159], [4.054, 3.934, 22.575], [8.206, 9.154, 20.845], [0.82, 6.086, 17.512], [6.773, 3.933, 22.768], [4.245, 7.562, 20.421], [5.301, 7.432, 24.153], [2.845, 7.067, 14.645], [5.302, 3.933, 24.16], [7.889, 2.184, 23.052], [8.136, 5.731, 20.894], [2.89, 5.681, 20.94], [1.524, 3.935, 22.769], [3.412, 4.472, 18.73], [5.473, 9.19, 20.546], [9.301, 7.434, 22.563], [6.774, 0.434, 22.765], [4.085, 5.332, 16.157], [5.511, 7.436, 18.631], [6.877, 2.222, 19.259], [0.049, 3.935, 24.158], [6.844, 5.744, 19.204], [2.638, 5.687, 23.053], [1.193, 5.688, 24.577], [9.305, 0.439, 22.568], [0.001, 8.832, 17.352], [4.052, 7.433, 22.569], [6.446, 2.182, 24.579], [4.391, 0.374, 20.467], [8.162, 2.227, 20.915], [0.175, 9.009, 20.128], [9.534, 0.346, 20.368], [5.432, 5.851, 20.714], [0.14, 5.803, 20.383], [2.538, 9.243, 16.791], [2.766, 7.454, 18.856], [0.049, 7.435, 24.15], [6.612, 5.531, 17.203], [1.52, 7.436, 22.758], [4.004, 9.183, 24.525], [7.888, 9.184, 23.045], [9.596, 3.878, 20.418], [2.528, 2.407, 17.654], [6.772, 7.434, 22.757], [1.195, 9.182, 24.575], [9.414, 7.452, 20.496], [9.253, 9.186, 24.52], [4.002, 5.688, 24.53], [8.471, 7.216, 18.633], [4.266, 5.108, 13.893], [5.154, 8.552, 15.069], [1.274, 6.498, 13.908], [1.184, 9.529, 13.258], [5.396, 2.197, 20.775], [6.418, 4.445, 14.619], [4.704, 0.546, 14.226], [6.143, 2.964, 16.932], [6.233, 9.988, 14.798], [8.749, 5.559, 15.886], [2.838, 0.366, 19.148], [1.664, 1.981, 19.195], [7.372, 4.319, 16.062], [5.623, 0.646, 18.817], [3.955, 7.524, 16.634], [8.306, 3.954, 18.92], [0.254, 6.564, 12.343], [0.815, 3.714, 19.09], [8.591, 2.893, 15.956], [5.81, 3.98, 19.124], [6.882, 9.336, 18.769], [0.803, 9.756, 15.36], [0.491, 0.66, 18.663], [5.621, 6.168, 12.686], [6.886, 9.778, 16.444], [1.181, 4.912, 14.506]]}, "structure_after_r2SCAN": {"cell_angstrom": [10.5, 10.5, 30.0], "elements": "O O Si O O O O Si Si O O Si O O O Si O O Si Si Si O O Si O O O Si O O Si Si O O O O O Si Si O O O Si Si O O Si O O Si O O O O O O O O O Si O Si Si O O O O Si Si O O Si Hf O O O Hf Hf O O O Hf O Hf O Hf Hf O O Hf Hf O O O O Hf O O O O Hf Hf O Hf Hf O O O O O O O O O Hf Hf Hf Hf O O O O O Hf O O Hf O O O O Hf O O O Hf Hf O O O Hf O O O Dy O W O O O O O W O O W W O Dy O O O O O Dy Dy O O O O", "tags": "10001011101011000110110111110011001110110101000100010101111001010000100011221212111121222222212221121212211211221112122212211111111212221122122111111111111111111111111111", "positions_angstrom": [[8.717, 4.992, 11.793], [0.514, 7.755, 8.216], [7.578, 5.099, 6.254], [5.448, 2.96, 7.608], [0.252, 1.142, 11.265], [6.96, 9.418, 6.037], [6.234, 8.586, 11.232], [8.19, 3.477, 11.878], [3.009, 9.638, 10.213], [1.35, 4.02, 5.67], [2.174, 1.433, 13.434], [0.034, 3.964, 6.654], [2.711, 0.359, 11.213], [3.692, 3.141, 14.89], [3.249, 5.728, 5.9], [6.077, 6.374, 8.508], [7.47, 6.648, 5.68], [9.713, 6.262, 9.765], [9.337, 1.035, 10.462], [3.808, 7.034, 6.664], [5.286, 2.863, 11.193], [6.568, 3.59, 11.798], [5.039, 7.69, 5.836], [8.639, 2.057, 14.668], [2.589, 6.236, 12.54], [8.637, 2.491, 10.663], [5.726, 1.407, 10.651], [5.692, 7.038, 11.251], [6.71, 7.757, 7.941], [0.316, 5.029, 7.846], [5.207, 0.599, 9.33], [3.697, 1.969, 13.77], [4.504, 6.445, 8.038], [2.979, 3.756, 7.741], [8.728, 2.849, 13.248], [4.584, 9.695, 9.794], [-0.424, 7.934, 14.612], [4.164, 3.02, 8.565], [9.349, 6.381, 11.314], [8.526, 7.706, 11.692], [4.05, 3.232, 5.417], [1.852, 6.032, 9.825], [5.555, 2.891, 6.002], [1.436, 0.513, 12.212], [9.461, 0.794, 8.848], [3.743, 1.508, 8.974], [9.966, 0.881, 7.319], [8.404, 10.321, 11.085], [0.534, 10.145, 7.006], [2.902, 4.169, 6.15], [2.411, 9.718, 8.746], [6.473, 6.233, 10.06], [6.595, 4.036, 5.49], [4.21, 2.875, 12.446], [0.008, 2.388, 7.042], [7.329, 9.427, 13.359], [7.176, 1.307, 14.62], [4.205, 6.87, 10.64], [2.289, 8.389, 10.94], [0.559, 6.25, 8.857], [9.084, 4.483, 6.089], [7.674, 9.054, 11.773], [1.488, 8.949, 7.66], [4.592, 3.718, 9.984], [8.576, 0.774, 6.509], [6.12, 1.372, 5.827], [6.996, 5.216, 7.79], [7.029, 0.372, 6.763], [2.657, 6.82, 11.01], [2.605, 8.134, 6.774], [6.599, 0.377, 8.388], [6.583, 7.89, 6.317], [1.322, 9.778, 18.342], [2.429, 9.601, 20.439], [5.906, 6.21, 24.126], [0.987, 0.962, 22.32], [3.821, 4.558, 20.097], [2.098, 9.709, 22.602], [9.856, 1.087, 14.903], [8.764, 4.46, 22.121], [-0.339, 2.59, 20.228], [3.986, 4.136, 16.729], [7.785, 1.095, 18.512], [1.215, 6.093, 18.736], [3.464, 2.712, 24.09], [9.202, 7.717, 16.5], [-0.488, 0.959, 23.707], [3.517, 0.963, 22.126], [8.713, 2.712, 24.081], [2.101, 2.712, 22.611], [7.348, 6.209, 22.598], [8.711, 6.215, 24.077], [5.908, 9.705, 24.126], [2.218, 3.06, 20.282], [0.655, 2.71, 24.134], [4.763, 0.956, 23.711], [3.515, 4.459, 22.127], [7.716, 9.66, 20.423], [0.105, 6.703, 17.249], [6.234, 4.457, 22.319], [3.748, 7.984, 20.004], [4.761, 7.957, 23.704], [2.23, 7.939, 14.633], [4.762, 4.458, 23.712], [7.35, 2.709, 22.604], [7.624, 6.211, 20.44], [2.368, 6.19, 20.516], [0.984, 4.46, 22.32], [2.944, 5.145, 18.258], [4.991, 9.594, 20.188], [8.762, 7.959, 22.115], [6.234, 0.958, 22.316], [3.732, 5.724, 15.602], [5.056, 7.866, 18.244], [6.352, 2.639, 18.773], [-0.491, 4.46, 23.709], [6.323, 6.205, 18.764], [2.098, 6.212, 22.604], [0.654, 6.212, 24.128], [8.766, 0.964, 22.119], [-0.225, 9.336, 16.988], [3.512, 7.957, 22.12], [5.907, 2.706, 24.13], [3.971, 0.805, 20.065], [7.623, 2.81, 20.459], [-0.318, 9.519, 19.736], [9.088, 0.858, 19.933], [4.938, 6.295, 20.302], [-0.359, 6.287, 20.036], [2.401, 9.807, 16.657], [2.293, 7.893, 18.455], [-0.491, 7.959, 23.701], [6.018, 5.797, 16.792], [0.981, 7.96, 22.309], [3.464, 9.708, 24.076], [7.348, 9.708, 22.596], [9.051, 4.386, 19.959], [2.221, 2.984, 17.33], [6.232, 7.959, 22.309], [0.656, 9.706, 24.126], [8.948, 7.944, 20.075], [8.713, 9.71, 24.072], [3.462, 6.212, 24.082], [7.927, 7.762, 18.265], [4.308, 5.121, 13.575], [4.99, 8.885, 14.953], [0.96, 6.943, 13.827], [0.898, 9.723, 12.943], [4.845, 2.656, 20.303], [6.37, 4.488, 14.432], [4.742, 0.771, 14.087], [5.914, 3.202, 16.744], [6.256, 10.148, 14.653], [8.355, 5.971, 15.762], [2.36, 0.985, 18.902], [1.186, 2.568, 18.752], [7.2, 4.571, 15.95], [5.168, 1.005, 18.399], [3.635, 7.908, 16.367], [7.787, 4.487, 18.39], [0.214, 6.666, 12.135], [0.257, 4.242, 18.583], [8.49, 3.203, 15.844], [5.222, 4.419, 18.678], [6.477, 9.734, 18.46], [0.804, 10.033, 15.078], [0.064, 1.198, 18.248], [5.718, 6.412, 12.694], [7.084, 9.691, 16.189], [0.881, 5.462, 14.639]]}, "notes_on_the_results": {"known_limit": "Where our DFT code holds a lanthanide's 4f shell in the core, it uses pslibrary's PAW files with an added f projector. That projector was set by agreement with VASP, so a repeat in VASP isn't wholly independent. "}, "run_times": ["melt and quench of 2 cells with the learned potential PET-MAD, 64 runs (170 atoms): 2,054 to 5,430 s each on 4 vCPUs (AMD EPYC, Intel Xeon).", "r²SCAN relaxation in our DFT code, 128 runs (170 atoms): 115 to 960 s each on 16 vCPUs (AMD EPYC, Intel Xeon).", "HSE06 single point in our DFT code, 4 runs (170 atoms): 704 to 1,156 s each on 16 vCPUs (AMD EPYC, Intel Xeon)."]}